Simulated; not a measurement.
{"formula": "NaUI6", "space_group": "C2", "property": "orbital make-up of the electronic states", "method": {"name": "r²SCAN+U (U = 1 eV on uranium), with Löwdin's projections of the states", "program": "dft", "known_error": "We haven't tested it with a U on an f shell, and without a U another choice of orbitals often changes a share by 10 to 60% of itself, and typically moves a centre by 0.1 eV, or by 0.3 for an early metal's d and 0.7 for a metal's p."}, "notes": ["The DFT code projects the states on free atoms' orbitals, made orthogonal by Löwdin's method, and our own script averages over energy, so counts and shares are approximate.", "A shell's centre is the mean energy of the middle 80% of its filled states, over all its element's atoms, and its marks are the means around their 10% and 90% points. Its count includes its share of the bonds, so a formally empty shell has one too.", "Energies are from the valence-band top, and states are counted down to −12 eV, or −17 for U 6d and I 5p. A shell may have gaps between its marks, so its centre is a mean and needn't be a level. Weight in a distant band can pull a mark far out, and the centre too.", "The U lowers the filled states of the shell that it acts on and raises the empty ones, so these figures depend on its size.", "In reality the 5f states of U are much changed by spin–orbit coupling and by correlation, which are left out, so their figures are only a rough guide.", "The shares of the highest filled and the lowest empty state are means over any states that are degenerate with them. Those within 0.3 eV can differ, since a flatter band nearby can outweigh that state.", "The rest of the states lies in shells that aren't named, such as most elements' outer s, or in no orbital, as between the atoms. Most metals' empty p shells aren't projected on, so their neighbours' counts and shares take in part of that weight.", "The d shell of U is wide enough to take in part of the neighbours' states, so its weight in the filled states can be too high.", "These states are calculated without spin–orbit coupling, which would split I 5p.", "The remaining notes are on the crystal's structure and ground state.", "The ground state's moments on uranium are the spins alone, without the orbital moments that spin–orbit coupling brings. The real moments on uranium, and their order, may be quite different, or they may vanish.", "In our tests on UO₂, CeO₂ and CeF₃, the gap in r²SCAN+U was about 1 to 3 eV too narrow (against the measured gaps in Chen and Kaltsoyannis, J. Phys. Chem. C 126, 11426, 2022; Lukens et al., Chemical Science, 2023; and Itoh et al., Journal of Luminescence, 2009).", "r²SCAN+U can choose the wrong magnetic order, or give one to a crystal that really has none."], "caution": "The crystal's structure or ground state is in some doubt; see the notes after the results.", "structure": {"cell": {"a": 7.672, "b": 13.221, "c": 7.646, "beta": 110.25}, "sites": [["Na", "2a", 0, 0, 0], ["U", "2b", 0, 0.168, 0.5], ["I", "4c", 0.2339, 0.3234, 0.7419], ["I", "4c", 0.2388, 0.0097, 0.737], ["I", "4c", 0.2411, 0.1693, 0.2736]], "relaxed_in": "r²SCAN+U (U = 1 eV on uranium)", "starting_structure": "a calculated one, made by putting other elements into a structure from the Materials Project or the Crystallography Open Database and relaxing it with the learned potential PET-OMat"}, "values": {"filled_shells": {"U 6d": {"electrons_per_atom": 2.7, "centre_eV": null, "lower_mark_eV": null, "upper_mark_eV": -1.4}, "U 5f": {"electrons_per_atom": 2.8, "centre_eV": -1.04, "lower_mark_eV": -1.4, "upper_mark_eV": -0.7}, "I 5p": {"electrons_per_atom": 5.2, "centre_eV": -1.3, "lower_mark_eV": -2.4, "upper_mark_eV": -0.3}}, "shares_within_0.3_eV_of_the_valence_band_top_percent": {"I 5p": 98, "U 5f": 1}, "shares_within_0.3_eV_of_the_conduction_band_bottom_percent": {"U 5f": 65, "I 5p": 33, "the rest": 2}, "shares_of_the_highest_filled_state_percent": {"I 5p": 100}, "shares_of_the_lowest_empty_state_percent": {"U 5f": 70, "I 5p": 28, "the rest": 2}}, "ground_state": {"method": "r²SCAN+U", "program": "dft", "energy_above_hull_meV_per_atom": 35, "magnetic_order": "antiferromagnetic"}, "notes_on_the_results": {"notes": ["Part of U 6d lies far down, among the s bands, which pull its lower mark down to −11.5 eV, and can pull its centre too, which comes out at −3.21 eV, so neither is given as a value.", "The remaining notes are on the crystal's structure and ground state.", "Another structure of this formula, one built by analogy with a form of BaUI₆, in space group C2/c, lies 17 meV per atom below the crystal.", "The electrons with a U may settle in several states, and this is the lowest that a search found in this cell."]}, "run_times": {"this_property": ["r²SCAN+U single point with density of states (16 atoms, 36 k-points, 288-point k-mesh for the density of states, spin-polarised): 2.6 min on 16 vCPUs (AMD EPYC)."]}}